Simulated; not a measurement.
{"formula": "BaNpCl6", "space_group": "R-3", "property": "magnetic ground state among collinear orders", "method": {"name": "r²SCAN+rVV10", "program": "dft", "known_error": "On compounds of Ce, Yb and the actinides in our tests, it told rightly whether a magnet has a net moment or is an antiferromagnet in 29 of 41, and gave moments to 30 of 43 that have no magnetic order."}, "notes": ["The moments are spins alone, and a site's is that within a sphere whose radius is about 0.4 of its atom's shortest bond.", "The values with spin–orbit coupling rest on a further run, with no atom moved and the spins started along c. All the others leave it out. A small change in an actinide's spin doesn't show that the coupling matters little.", "A partly filled 5f shell has several states in r²SCAN, and a calculation can end in one that is up to 0.1 eV per atom above the lowest, with another gap and another ranking of the magnetic orders.", "The moments on neptunium are the spins alone, without the orbital moment, which opposes the spin and is usually as large or larger. The real moments on neptunium, and their order, may be quite different, or they may vanish.", "r²SCAN puts the filled 5f levels of neptunium too high and the empty ones too low, so the real gap may be much wider than r²SCAN's, as it was by 1.5 to 2 eV in our tests of three dioxides.", "With spin–orbit coupling a gap in r²SCAN+rVV10 is usually too narrow, so it needn't be nearer the real one than the gap without."], "caution": "Some of these results are doubtful; see the notes after them.", "values": {"magnetic_order": "ferromagnetic", "kind_of_order_is_decided_in_this_method": false, "net_moment_μB_per_formula_unit": 3.0, "magnetisation_T": 0.14, "site_moments_μB": {"Np": 2.86}, "with_spin_orbit": {"sizes_of_spin_moments_μB": {"Np": 2.72}, "net_spin_moment_μB_per_formula_unit": 2.87}, "without_it_on_the_same_k_points": {"sizes_of_spin_moments_μB": {"Np": 2.86}, "net_spin_moment_μB_per_formula_unit": 3.0}, "list_of_orders": [{"order": "parallel spins", "energy_meV_per_magnetic_atom": 0}, {"order": "spins opposed in none of the Np–Np pairs at 6.77 Å and all at 7.51 Å", "energy_meV_per_magnetic_atom": 0.1}, {"order": "spins opposed in 2/3 of the Np–Np pairs at 6.77 Å and 2/3 at 7.51 Å", "energy_meV_per_magnetic_atom": 0.1}, {"order": "spins opposed in 2/3 of the Np–Np pairs at 6.77 Å and 1/3 at 7.51 Å", "energy_meV_per_magnetic_atom": 0.3}]}, "structure": {"cell": {"a": 6.769, "c": 19.239}, "sites": [["Ba", "3a", 0, 0, 0], ["Np", "3b", 0, 0, 0.5], ["Cl", "18f", 0.0464, 0.3356, 0.422]], "relaxed_in": "r²SCAN+rVV10", "starting_structure": "a calculated one from the Alexandria database"}, "ground_state": {"method": "r²SCAN+rVV10", "program": "dft", "energy_above_hull_meV_per_atom": 30}, "notes_on_the_results": {"notes": ["By their coarse meshes of k-points, the list's energies can be several meV off.", "The lowest orders that were compared lie within 1 meV per magnetic atom of each other, so in this method the crystal would order only below about 10 K, if at all, unless other pairs of spins couple more strongly.", "The magnetic order is undecided, since the lowest states are too close to rank with confidence. One of them has opposed spins and no net moment, and the values are for another.", "This is the lowest state found from five collinear starts. The list's distances and energies, per Np, are from rougher runs with fewer k-points, on the structure relaxed from parallel spins. With the full k-points, and relaxed only where that promised a gain, the best other state lies 0.1 meV per Np higher. The gap depends on the order: in r²SCAN+rVV10 and on the same k-points, another state, with opposed spins and no net moment, has a gap that is 0.09 eV wider. The list leaves out the state without moments, which lies at +2547."]}}